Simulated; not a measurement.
{"formula": "Ba2CoUO6", "space_group": "Fm-3m", "property": "magnetic ground state among collinear orders", "method": {"name": "r²SCAN+U (U = 2.3 eV on Co and 1 eV on uranium)", "program": "dft", "known_error": "On oxides and halides with a U in our tests, it told rightly whether a magnet has a net moment or is an antiferromagnet in 158 of 184, missed measured ordered moments by 0.3 μB on average, and gave an order to 10 of 11 that really have none."}, "notes": ["The moments are spins alone, and a site's is that within a sphere whose radius is about 0.4 of its atom's shortest bond.", "The values with spin–orbit coupling rest on a further run, with no atom moved and the spins started along c. All the others leave it out.", "In our tests on oxides, the gap in r²SCAN with a U missed measured ones by 0.5 eV on average, and was about as often too wide as too narrow.", "With spin–orbit coupling a gap in r²SCAN+U is usually too narrow, so it needn't be nearer the real one than the gap without."], "caution": "Some of these results are doubtful; see the notes after them.", "values": {"magnetic_order": "antiferromagnetic", "kind_of_order_is_decided_in_this_method": true, "net_moment_μB_per_formula_unit": 0.0, "site_moments_μB": {"Co": [2.61, -2.61], "U": [0.04, -0.04]}, "with_spin_orbit": {"sizes_of_spin_moments_μB": {"Co": 2.61}}, "without_it_on_the_same_k_points": {"sizes_of_spin_moments_μB": {"Co": 2.61}}, "list_of_orders": [{"order": "the ground state's order (spins opposed in 2/3 of the Co–Co pairs at 5.94 Å)", "energy_meV_per_magnetic_atom": -0.1}, {"order": "parallel spins", "energy_meV_per_magnetic_atom": 0}, {"order": "spins opposed in 1/4 of the Co–Co pairs at 5.94 Å", "energy_meV_per_magnetic_atom": 3.4}, {"order": "spins opposed in half of the Co–Co pairs at 5.94 Å", "energy_meV_per_magnetic_atom": 6.8}]}, "structure": {"cell": {"a": 8.395}, "sites": [["Ba", "8c", 0.25, 0.25, 0.25], ["Co", "4a", 0, 0, 0], ["U", "4b", 0.5, 0.5, 0.5], ["O", "24e", 0.252, 0, 0]], "relaxed_in": "r²SCAN+U (U = 2.3 eV on Co and 1 eV on uranium)", "starting_structure": "a calculated one from the Materials Project"}, "measured": ["The measured magnetic order of its Co atoms is ferromagnetic, by magnetic susceptibility and specific heat, on a polycrystal, at low temperature (Hinatsu and Doi, Journal of Solid State Chemistry, 2006).", "A real order can be non-collinear, or repeat over a longer distance than any of the few arrangements that are calculated."], "ground_state": {"method": "r²SCAN+U", "program": "dft", "energy_above_hull_meV_per_atom": 0}, "notes_on_the_results": {"notes": ["By their coarse meshes of k-points, the list's energies can be several meV off.", "Spins are opposed in 2/3 of the Co–Co pairs at 5.94 Å and in none at 8.39 Å. The spins form alternating (001) layers, 4.2 Å apart. In the usual cubic axes of the undistorted crystal, they are (100) layers.", "This is the lowest state found from five collinear starts. The list's distances and energies, per Co, are from rougher runs with fewer k-points, on the structure relaxed from parallel spins. With the full k-points, and relaxed only where that promised a gain, this state lies 0.6 meV per Co below parallel spins. Relaxing this order promised next to no gain, so its structure is the one to which the parallel start relaxed. The list leaves out the state without moments, which lies at +2243.", "The electrons with a U may settle in several states, and this is the lowest that a search found in this cell. The orbitals with a U have less symmetry than the starting structure, and the atoms were free to follow. A run that starts from free atoms' orbitals, with high parallel spins, ends instead in a metal. That lies 106 meV per atom above the lowest state that a search of the orbitals finds, with both on a starting guess that a learned potential had relaxed and DFT hadn't."]}}